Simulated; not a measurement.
{"formula": "Ba2Pt3CuSn4", "space_group": "P-4m2", "property": "electric field gradients and quadrupole couplings", "method": {"name": "r²SCAN", "program": "dft", "known_error": "These runs use's own PAW data, which differ from the ground state's."}, "notes": ["The gradients are for atoms at rest. Vzz is the tensor's principal value of largest size. A coupling is the size of eQVzz/h, for the isotope's tabulated quadrupole moment Q (Stone, IAEA, INDC(NDS)-0833, 2021). A site's number counts its element's sites in the structure's order.", "Spin–orbit coupling is left out, which can move the gradients at and beside Pt and Sn. In our tests it moved some heavy elements' by next to nothing, and Bi's in Bi₂Se₃ by over half."], "caution": "Some of these results are doubtful; see the notes after them.", "values": {"sites": {"Ba": {"Vzz_1e21_V_per_m2": 3.22, "asymmetry": 0.4, "isotope": "137Ba", "quadrupole_coupling_size_MHz": 18.4, "highest_NQR_line_MHz": 9.42}, "Pt1": {"Vzz_1e21_V_per_m2": 15.4, "asymmetry": 0.0, "Vzz_axis": "along c"}, "Pt2": {"Vzz_1e21_V_per_m2": -2.38, "asymmetry": 0.67, "Vzz_axis": "along c (towards a neighbouring Sn)"}, "Cu": {"Vzz_1e21_V_per_m2": 0.76, "asymmetry": 0.0, "isotope": "63Cu", "quadrupole_coupling_size_MHz": 4.06, "highest_NQR_line_MHz": 2.03}, "Sn1": {"Vzz_1e21_V_per_m2": -9.66, "asymmetry": 0.0}, "Sn2": {"Vzz_1e21_V_per_m2": -9.87, "asymmetry": 0.0}, "Sn3": {"Vzz_1e21_V_per_m2": 0.5, "asymmetry": 0.45}}}, "structure": {"cell": {"a": 4.763, "c": 10.625}, "sites": [["Ba", "2g", 0, 0.5, 0.2445], ["Pt", "1a", 0, 0, 0], ["Pt", "2g", 0, 0.5, 0.6245], ["Cu", "1b", 0.5, 0.5, 0], ["Sn", "1c", 0.5, 0.5, 0.5], ["Sn", "1d", 0, 0, 0.5], ["Sn", "2g", 0, 0.5, 0.8808]], "relaxed_in": "r²SCAN", "starting_structure": "a calculated one from the Alexandria database"}, "ground_state": {"method": "r²SCAN", "program": "dft", "energy_above_hull_meV_per_atom": 19, "magnetic_order": "none"}, "notes_on_the_results": {"notes": ["At Pt2, a coarser mesh of k-points changes the gradient by 5%.", "By Löwdin's projections in the DFT code, Pt1's d orbitals hold 9.14 electrons, and dxy + dx²−y² − (dxz + dyz)/2 − dz² is −0.04, with z along the axis of Vzz; Pt2's d orbitals hold 9.07 electrons, and dxy + dx²−y² − (dxz + dyz)/2 − dz² is −0.07, with z along the axis of Vzz. These counts move charge from anions to cations, so they compare only between sites with like neighbours, and to about 0.03 electron. A positive imbalance makes Vzz more positive, but uneven p orbitals, which aren't counted, often outweigh it.", "The gradient at Pt1 and Pt2 is what is left of large parts that cancel.", "At Ba, Cu, Sn1, Sn2 and Sn3, a coarser mesh of k-points may change the gradient by up to a quarter, or by 0.04 × 10²¹ V/m² where it is small.", "We haven't compared a gradient at Pt1 and Pt2 with measurement, so the known error doesn't cover it."]}, "run_times": {"this_property": ["r²SCAN single point with electric field gradients (10 atoms, 1,620 k-points): 2.1 min on 4 vCPUs (Intel Xeon).", "r²SCAN single point with electric field gradients on a coarser k-mesh as a check (10 atoms, 768 k-points): 51 s on 4 vCPUs (Intel Xeon).", "r²SCAN single point (10 atoms, 384 k-points): 60 s on 4 vCPUs (AMD EPYC).", "Together these used 16 vCPU-minutes."]}}